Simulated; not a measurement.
{"material": "amorphous SiO₂/largely crystalline HfO₂ with an oxide layer of 75% Tm and 25% In", "family": "dipole layers between amorphous silica and largely crystalline hafnia", "design": {"dopant": "Tm", "codopant": "In", "share": 25}, "added_cations_1e14_per_cm2": {"In": 1.81, "Tm": 5.44}, "method": "Learned potentials made this structure. NEP89 quenched the two films, and PET-MAD relaxed them, and then, with every mass set to 25 u, melted the middle of the stack at 5000 K, held it at 3200 K for 4.5 ps, cooled it to 1400 K in 9 ps and then to 100 K, and relaxed it. r²SCAN in our DFT code at 500 eV (PAW, Γ point, dipole correction) then relaxed it for up to 12 steps, towards 0.12 eV/Å. Atoms tagged 0 stayed where the potentials put them, and those tagged 2 moved as one body. The undoped stacks' and crystalline oxides' values were calculated beforehand in our DFT code, with the same PAW files. A threshold shift is the vacuum step of a blank, which is the same stack with a layer of HfO₂, less this stack's. The learned potential is poor for open 4f shells, so it melted Lu in place of Tm, and only the DFT relaxation tells the two apart. There Tm is trivalent, with its 4f electrons held in the core, so their levels are left out of the gap.", "check_against_measurements": "This method missed its check: for six elements, differences between mean shifts were 0.32 V off, where 0.25 was allowed and predicting no change gives 0.44. That supports a large change's direction, and not its size. The other quantities are unchecked. No measured shift was compared for In. No measured shift was compared for Tm.", "limits": "There is no silicon channel, gate metal or fixed charge, and the layer was put at the interface by hand. The potentials have no explicit long-range electrostatics. PET-MAD's energies favour large dipoles more than r²SCAN's do, so it probably exaggerates differences between layers. The slab's free faces can set its gap. The melt's height is fixed by an assumed volume for each oxide, which the added thickness mostly repeats.", "note": "This is one small glass. Its step scatters from glass to glass by 0.6 to 1.2 V, depending on the layer, so only the mean of many is a prediction. A state's shares are as our DFT code divides it among the atoms, and another division would give other shares.", "caution": "Some of these results are doubtful; see the notes after them.", "zero_of_the_shifts": "The blank only adds HfO₂ to HfO₂, which should shift nothing, yet its vacuum step lies 0.26 ± 0.05 V from that of the stack with no layer, for an unknown cause. So the zero of these shifts is unsure by about that much, and those from the blank were mostly more negative than the measured ones. This layer's mean shift is negative from the blank and positive from the stack with no layer, so the calculation doesn't show which way it moves a threshold.", "threshold_shift_of_all_cells_V": {"mean": -0.171, "standard_error": 0.075, "cells": 128, "mean_from_the_stack_with_no_layer": 0.094}, "r2SCAN": {"vacuum_step_hafnia_less_silica_eV": -0.164, "slab_gap_eV": 3.126, "highest_filled_state_shares": {"O": 0.95, "Si": 0.0, "Hf": 0.05, "Tm": 0.0, "In": 0.0}, "lowest_empty_state_shares": {"O": 0.54, "Si": 0.04, "Hf": 0.06, "Tm": 0.08, "In": 0.27}, "threshold_shift_V": -0.89, "largest_force_left_eV_per_angstrom": 1.027, "dopants": {"In": {"effective_coordination_number": 4.67, "oxygen_bond_angstrom": 2.123, "share_of_its_oxygens_on_Si": 0.2, "share_of_its_oxygens_on_Hf": 0.8}, "Tm": {"effective_coordination_number": 5.32, "oxygen_bond_angstrom": 2.211, "share_of_its_oxygens_on_Si": 0.32, "share_of_its_oxygens_on_Hf": 0.81}}, "Si_O_Si_bridges": 42, "oxygens_on_one_Si": 12, "O_O_bonds": 0}, "structure_from_the_learned_potentials": {"cell_angstrom": [10.5, 10.5, 29.0], "elements": "O Si O O O Si Si Si Si O O Si O O Si O O Si O O O Si O O O O O Si Si Si O O O O O Si O Si O Si O O O Si Si O O O Si Si O O Si O Si O O O O O O Si O O Si O O O O O O Si Hf O O Hf O Hf O Hf O O Hf O Hf O O O O O Hf Hf Hf O O Hf O O O Hf O Hf O Hf O O O O Hf Hf Hf Hf O Hf O O O Hf O O O O O Hf O Hf O O O O Hf O O O O Hf O O O O O Hf O O Tm O O O Tm O In O Tm O O O Tm O Tm Tm O In O O", "tags": "00010110100001111010110111100011010001011100000110011110100001100101011122221121112222111111222122112222111122111222211221212211111221112122221111111111111111111111", "positions_angstrom": [[9.705, 2.914, 5.23], [5.353, 4.503, 6.641], [2.316, 9.972, 5.755], [5.972, 3.68, 10.552], [0.91, 6.389, 7.571], [0.06, 8.027, 10.438], [10.214, 1.142, 16.925], [0.956, 6.766, 5.971], [1.686, 7.255, 12.63], [6.154, 0.969, 7.836], [7.594, 1.298, 5.668], [10.492, 2.656, 8.38], [0.578, 3.699, 7.285], [7.095, 8.41, 10.666], [4.727, 2.691, 10.936], [1.431, 7.419, 9.792], [2.442, 10.256, 10.315], [9.18, 1.547, 6.007], [5.768, 10.263, 9.892], [6.654, 5.392, 6.262], [0.855, 4.419, 11.728], [3.01, 9.976, 11.834], [1.204, 1.643, 8.758], [0.025, 9.648, 10.193], [10.285, 6.058, 16.394], [5.228, 1.826, 12.149], [8.058, 5.444, 13.719], [7.882, 5.614, 7.267], [3.874, 9.891, 6.291], [2.011, 6.292, 8.756], [6.95, 10.174, 12.628], [6.57, 6.143, 10.028], [5.508, 2.968, 6.124], [2.685, 6.131, 12.004], [10.183, 0.298, 5.657], [0.75, 9.684, 6.22], [4.953, 0.424, 5.589], [7.667, 7.284, 9.603], [9.308, 1.839, 7.605], [2.345, 4.737, 11.188], [4.606, 9.516, 11.917], [3.451, 3.613, 11.436], [0.666, 5.363, 5.148], [6.073, 1.426, 6.271], [3.725, 6.947, 6.454], [9.153, 5.271, 6.422], [5.13, 4.514, 8.262], [2.272, 4.95, 9.578], [8.609, 3.951, 13.585], [10.303, 4.247, 5.964], [4.221, 5.457, 5.996], [9.97, 3.394, 9.696], [1.137, 0.006, 9.266], [10.442, 10.478, 13.762], [6.324, 4.674, 9.363], [3.804, 10.355, 7.856], [0.231, 7.544, 11.991], [2.442, 7.147, 5.518], [4.506, 8.368, 6.216], [0.769, 9.697, 7.854], [0.193, 8.203, 5.754], [6.174, 9.609, 11.296], [9.395, 8.665, 15.388], [7.91, 7.113, 7.918], [4.909, 0.551, 8.805], [2.337, 8.733, 12.683], [7.689, 4.542, 8.488], [4.29, 1.841, 9.601], [3.37, 6.848, 8.05], [2.856, 0.678, 12.917], [9.231, 7.244, 10.0], [10.233, 3.274, 11.283], [0.854, 6.433, 23.413], [0.846, 2.431, 21.845], [0.854, 4.956, 22.029], [4.352, 1.179, 23.426], [9.589, 3.713, 20.108], [8.838, 7.354, 16.766], [2.604, 5.282, 23.845], [6.068, 5.717, 17.335], [5.784, 6.57, 19.373], [9.846, 0.862, 20.141], [6.102, 3.842, 22.319], [6.104, 0.031, 23.852], [0.85, 1.176, 23.425], [7.85, 10.21, 22.031], [6.67, 0.073, 15.462], [10.401, 2.495, 17.79], [2.734, 9.099, 20.214], [10.108, 3.733, 14.281], [7.843, 3.499, 19.126], [4.409, 8.273, 19.519], [7.853, 6.432, 23.416], [4.349, 7.68, 21.838], [0.852, 10.211, 22.024], [0.902, 5.097, 15.063], [2.601, 2.473, 23.8], [7.847, 2.432, 21.84], [8.994, 1.311, 15.858], [5.33, 9.036, 16.126], [6.105, 7.722, 23.793], [7.852, 1.181, 23.424], [4.353, 10.207, 22.037], [2.602, 3.841, 22.324], [9.344, 8.75, 20.142], [5.429, 8.266, 14.356], [4.469, 9.792, 18.072], [5.205, 2.275, 15.284], [6.102, 9.094, 22.321], [9.601, 9.097, 22.31], [3.821, 3.69, 15.948], [7.081, 2.182, 16.038], [6.222, 3.934, 20.108], [4.353, 6.427, 23.42], [2.596, 7.725, 23.791], [9.595, 2.477, 23.802], [7.848, 7.682, 21.831], [0.748, 2.482, 19.708], [4.677, 7.385, 17.178], [9.603, 5.287, 23.843], [4.352, 4.956, 22.03], [7.205, 3.885, 17.17], [9.603, 7.728, 23.781], [2.909, 0.391, 17.335], [4.349, 2.428, 21.84], [2.601, 9.093, 22.316], [2.25, 3.507, 14.613], [3.721, 10.073, 15.533], [1.396, 6.915, 14.206], [5.239, 5.145, 15.401], [7.607, 7.438, 19.775], [9.604, 0.033, 23.841], [6.102, 5.281, 23.844], [7.502, 1.606, 18.426], [1.606, 8.755, 17.269], [8.333, 10.464, 19.283], [2.598, 0.03, 23.844], [2.371, 3.659, 20.136], [7.852, 4.96, 22.028], [0.854, 7.682, 21.827], [6.099, 2.473, 23.795], [9.6, 3.844, 22.324], [3.343, 2.224, 17.179], [7.627, 2.86, 14.274], [5.027, 0.625, 13.777], [0.363, 1.902, 11.753], [7.834, 8.633, 18.104], [6.298, 9.041, 20.169], [4.138, 4.766, 19.744], [1.789, 0.857, 18.965], [2.548, 6.929, 17.416], [3.145, 6.632, 19.334], [1.114, 1.797, 13.664], [1.088, 0.7, 16.085], [7.108, 6.947, 15.98], [8.833, 3.62, 12.006], [6.244, 6.357, 14.1], [2.357, 5.206, 16.432], [0.958, 9.151, 15.066], [0.798, 9.592, 19.542], [8.089, 5.973, 18.42], [8.457, 10.265, 14.24], [9.808, 10.334, 17.839], [4.567, 4.499, 17.747]]}, "structure_after_r2SCAN": {"cell_angstrom": [10.5, 10.5, 29.0], "elements": "O Si O O O Si Si Si Si O O Si O O Si O O Si O O O Si O O O O O Si Si Si O O O O O Si O Si O Si O O O Si Si O O O Si Si O O Si O Si O O O O O O Si O O Si O O O O O O Si Hf O O Hf O Hf O Hf O O Hf O Hf O O O O O Hf Hf Hf O O Hf O O O Hf O Hf O Hf O O O O Hf Hf Hf Hf O Hf O O O Hf O O O O O Hf O Hf O O O O Hf O O O O Hf O O O O O Hf O O Tm O O O Tm O In O Tm O O O Tm O Tm Tm O In O O", "tags": "00010110100001111010110111100011010001011100000110011110100001100101011122221121112222111111222122112222111122111222211221212211111221112122221111111111111111111111", "positions_angstrom": [[9.705, 2.914, 5.23], [5.353, 4.503, 6.641], [2.316, 9.972, 5.755], [6.049, 3.565, 10.531], [0.91, 6.389, 7.571], [0.064, 7.971, 10.434], [10.204, 0.676, 16.58], [0.956, 6.766, 5.971], [1.777, 7.069, 12.45], [6.154, 0.969, 7.836], [7.594, 1.298, 5.668], [10.492, 2.656, 8.38], [0.578, 3.699, 7.285], [7.11, 8.354, 10.552], [4.786, 2.586, 10.935], [1.459, 7.428, 9.774], [2.436, 10.204, 10.222], [9.18, 1.547, 6.007], [5.781, 10.208, 9.818], [6.654, 5.392, 6.262], [0.943, 4.335, 11.708], [2.99, 9.834, 11.717], [1.204, 1.643, 8.758], [0.013, 9.592, 10.193], [10.776, 5.99, 16.314], [5.223, 1.652, 12.105], [8.53, 5.349, 14.531], [7.882, 5.614, 7.267], [3.874, 9.891, 6.291], [2.011, 6.292, 8.756], [6.91, 10.009, 12.509], [6.605, 6.063, 10.068], [5.508, 2.968, 6.124], [2.817, 6.052, 11.749], [10.183, 0.298, 5.657], [0.75, 9.684, 6.22], [4.953, 0.424, 5.589], [7.692, 7.208, 9.581], [9.308, 1.839, 7.605], [2.402, 4.627, 11.069], [4.569, 9.346, 11.74], [3.545, 3.568, 11.346], [0.666, 5.363, 5.148], [6.073, 1.426, 6.271], [3.725, 6.947, 6.454], [9.153, 5.271, 6.422], [5.13, 4.514, 8.262], [2.219, 4.878, 9.472], [8.804, 3.846, 13.878], [10.303, 4.247, 5.964], [4.221, 5.457, 5.996], [9.936, 3.383, 9.722], [1.107, -0.014, 9.26], [10.467, 10.032, 13.48], [6.33, 4.612, 9.368], [3.804, 10.355, 7.856], [0.257, 7.342, 11.936], [2.442, 7.147, 5.518], [4.506, 8.368, 6.216], [0.769, 9.697, 7.854], [0.193, 8.203, 5.754], [6.139, 9.484, 11.187], [9.334, 8.171, 15.001], [7.91, 7.113, 7.918], [4.909, 0.551, 8.805], [2.334, 8.571, 12.513], [7.689, 4.542, 8.488], [4.288, 1.824, 9.575], [3.37, 6.848, 8.05], [2.837, 0.509, 12.801], [9.254, 7.161, 9.981], [10.163, 3.331, 11.341], [0.818, 5.816, 23.002], [0.81, 1.814, 21.434], [0.818, 4.339, 21.618], [4.316, 0.562, 23.014], [9.542, 3.183, 19.761], [8.807, 6.685, 16.215], [2.568, 4.666, 23.434], [6.102, 5.165, 17.034], [5.825, 5.963, 19.003], [9.708, 0.358, 19.704], [6.066, 3.226, 21.908], [6.068, -0.586, 23.441], [0.815, 0.559, 23.014], [7.814, 9.593, 21.62], [6.644, -0.45, 15.234], [10.317, 2.02, 17.449], [2.74, 8.532, 19.77], [10.264, 3.338, 14.406], [7.78, 2.602, 19.015], [4.406, 7.683, 19.043], [7.817, 5.815, 23.005], [4.313, 7.063, 21.427], [0.816, 9.594, 21.613], [1.164, 4.76, 14.81], [2.565, 1.856, 23.388], [7.812, 1.816, 21.428], [9.005, 0.875, 15.474], [5.337, 8.406, 15.817], [6.069, 7.105, 23.382], [7.816, 0.564, 23.012], [4.317, 9.59, 21.625], [2.566, 3.224, 21.912], [9.359, 8.17, 19.756], [5.33, 7.738, 13.941], [4.585, 9.33, 17.698], [5.313, 1.838, 15.084], [6.066, 8.477, 21.91], [9.566, 8.48, 21.898], [3.885, 3.225, 15.637], [7.115, 1.684, 15.898], [6.137, 3.279, 19.775], [4.317, 5.81, 23.009], [2.56, 7.108, 23.379], [9.559, 1.86, 23.39], [7.812, 7.065, 21.42], [0.708, 1.967, 19.327], [4.51, 6.894, 16.984], [9.568, 4.67, 23.432], [4.316, 4.339, 21.619], [7.237, 3.285, 17.129], [9.567, 7.111, 23.369], [2.962, -0.157, 17.026], [4.313, 1.812, 21.429], [2.565, 8.476, 21.904], [2.385, 3.257, 14.194], [3.712, 9.543, 15.214], [1.594, 6.601, 13.992], [5.358, 4.671, 15.079], [7.676, 6.846, 19.327], [9.568, -0.584, 23.43], [6.067, 4.664, 23.433], [7.354, 0.88, 18.015], [1.665, 8.447, 17.044], [8.286, 9.781, 18.834], [2.562, -0.586, 23.433], [2.326, 3.109, 19.735], [7.816, 4.343, 21.617], [0.819, 7.065, 21.416], [6.063, 1.856, 23.383], [9.565, 3.228, 21.913], [3.232, 1.705, 16.678], [7.648, 2.819, 14.283], [5.011, 0.24, 13.673], [0.065, 1.875, 11.82], [7.989, 8.04, 17.643], [6.351, 8.439, 19.712], [4.106, 4.192, 19.371], [1.771, 0.382, 18.619], [2.173, 6.435, 17.269], [3.093, 6.04, 19.025], [1.024, 1.442, 13.634], [1.088, 0.294, 15.751], [6.782, 6.746, 15.757], [8.92, 3.986, 12.217], [6.353, 5.961, 13.843], [2.467, 4.674, 16.238], [0.95, 8.723, 14.849], [0.791, 9.098, 19.138], [8.136, 5.529, 17.845], [8.47, 9.817, 13.993], [9.807, 9.842, 17.424], [4.661, 3.873, 17.41]]}, "notes_on_the_results": {"known_limit": "Where our DFT code holds a lanthanide's 4f shell in the core, it uses pslibrary's PAW files with an added f projector. That projector was set by agreement with VASP, so a repeat in VASP isn't wholly independent. "}, "run_times": ["melt and quench of 2 cells with the learned potential PET-MAD, 64 runs (164 atoms): 2,062 to 6,628 s each on 4 vCPUs (AMD EPYC, Intel Xeon).", "r²SCAN relaxation in our DFT code, 128 runs (164 atoms): 166 to 1,168 s each on 16 vCPUs (AMD EPYC, Intel Xeon).", "HSE06 single point in our DFT code, 4 runs (164 atoms): 522 to 1,091 s each on 16 vCPUs (AMD EPYC, Intel Xeon)."]}